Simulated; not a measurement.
{"formula": "LaCu3Si", "space_group": "Cmcm", "property": "optical response and colour of a metal", "method": {"name": "r²SCAN", "program": "dft", "known_error": "In our tests on 21 metals, its reflectance near 633 nm missed the measured one by 4 percentage points in the median, but by 19 to 28 in copper, TiN and AuAl₂, and in an earlier test by 38 in VN."}, "notes": ["The spectrum is that of independent particles, without local fields or spin–orbit coupling. The free electrons' damping isn't calculated, but taken as 0.1 eV. The transitions between bands are smeared by 0.1 eV, and their lifetimes, which would smooth peaks and dips, are left out.", "A reflectance is a flat surface's at normal incidence, and the colour is that of its mirror reflection in daylight. They and ε are means over polarisations. The film is free-standing and has that mean ε, and the sunlight is AM1.5G. The sphere is far smaller than the wavelength, and a value for a range is a mean over photon energy. The dip is the lowest clear local minimum from 390 to 750 nm, and its place is only rough.", "r²SCAN puts the filled d bands of Cu too high, so any transitions from them begin too low, in a true metal by some tenths of an eV. r²SCAN misplaces the f levels of La, so the transitions from or to them are unreliable.", "The lowest plasmon is taken as the first energy at which ε₁ rises through zero with an ε₂ under 2, or under 5 if that zero is sharp. The strongest peak of energy loss can lie far higher. Over 8 eV ε₁ often grazes zero, so the plasmon can be many eV wide, and another zero could have counted. Its energy hasn't been tested against measurement."], "structure": {"cell": {"a": 6.132, "b": 9.473, "c": 5.919}, "sites": [["La", "4c", 0, 0.234, 0.25], ["Cu", "4c", 0, 0.8918, 0.25], ["Cu", "8e", 0.2868, 0, 0], ["Si", "4c", 0, 0.6425, 0.25]], "relaxed_in": "r²SCAN", "starting_structure": "a calculated one from the Alexandria database"}, "values": {"unscreened_plasma_energy_of_free_electrons_eV": 3.67, "least_unscreened_plasma_energy_over_polarisations_eV": 3.43, "polarisation_of_plasmon_and_onset": "none, as they are those of the mean ε", "lowest_plasmon_eV": 13.57, "interband_onset_eV": null, "reflectance_percent": {"450 nm": 42, "550 nm": 52, "633 nm": 65, "650 nm": 66}, "permittivity_at_633_nm": {"ε1": -9.2, "ε2": 12}, "dip_in_reflectance": {"wavelength_nm": 470, "reflectance_percent": 41}, "interband_ε2": {"0.5 eV": 73, "0.75 eV": 49, "1 eV": 41, "1.25 eV": 33, "1.5 eV": 25, "2 eV": 11, "3 eV": 11, "5 eV": 8.0}, "plasmonic_quality_−ε1/ε2_at_633_nm": 0.77, "colour_CIELAB": {"L*": 78, "a*": 7, "b*": 12, "C*": 14}, "sunlight_absorbed_by_an_opaque_piece_percent": 39, "daylight_through_a_10_nm_film_percent": 41, "width_of_hyperbolic_range_eV": 0.0, "absorption_of_a_small_sphere_in_water_um2_per_um3": {"400 to 700 nm": 23, "700 to 1350 nm": 4.8}, "mean_interband_ε2_from_800_to_2500_nm": 41}, "ground_state": {"method": "r²SCAN", "program": "dft", "energy_above_hull_meV_per_atom": 55, "magnetic_order": "none"}, "notes_on_the_results": {"notes": ["The free electrons' plasma energy is 3.67 eV (3.4 along a, 3.8 along b and 3.8 along c). The mean ε₁ first rises through zero at 2.61 eV, but with an ε₂ of 9.4 that is too damped to count as a plasmon. The lowest zero that is sharp, or has little loss, is the plasmon at 13.57 eV.", "Up to 8 eV, the mean ε₂ of the transitions between bands has local peaks of 11 at 3.0 eV and 8.3 at 5.2 eV. It is already over 1 at 0.3 eV, the lowest energy that is looked at, so no onset is given. A clear window, in which it stays under 1 just above the plasmon, is looked for only where the plasmon lies under 5 eV.", "At 633 nm, by axis, ε is −6.4 + 12i along a, −13 + 10i along b and −8.5 + 13i along c. Depending on the polarisation, it reflects 59% along a, 73% along b and 63% along c, a contrast of 14 points.", "Between 0.5 and 5 eV, a small sphere of it in water absorbs with its most prominent peak at 3.56 eV, where its cross-section for each volume is 47 μm² per μm³ and ε is 0.05 + 5.7i for the polarisation that absorbs most. The sphere's plasmon needs ε₁ near −3.5 and a small ε₂.", "From 4.64 eV to 5.41 eV, ε₁ is negative for one polarisation and positive for another, and that is the widest of several such stretches. But to count as hyperbolic it has to be larger in size than ε₂ in both, and no such range is 0.05 eV wide. Within that stretch it comes nearest at 5.11 eV, where ε is 1.2 + 8.7i along a, −1.1 + 8.2i along b and 0.77 + 7.9i along c."]}, "run_times": {"this_property": ["r²SCAN single point with independent-particle optics (10 atoms, 384 k-points, 150 bands, k·p interpolation between the k-points): 3.7 min on 4 vCPUs (Intel Xeon)."]}}